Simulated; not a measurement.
{"formula": "Rb2NaCaCl5", "space_group": "Cmcm", "property": "spin–orbit splittings at the band edges", "method": {"name": "r²SCAN with spin–orbit coupling", "program": "dft", "known_error": "In our tests on 11 semiconductors with no atom heavier than tellurium, r²SCAN's split-off energies were typically 5% under the measured ones (in Carrier and Wei, arXiv:cond-mat/0403409), while its gaps are usually too narrow, and its spin splittings have had only one test against measurement (Sakano et al., arXiv:1205.3005)."}, "notes": ["The bands, and so the gap, were made self-consistent with spin–orbit coupling, with no atom moved.", "The crystal has an inversion, which with time reversal keeps every level twofold, so no band's spins are split.", "The remaining notes are on the crystal's structure and ground state.", "The gap of a halide in r²SCAN+rVV10 is typically 25 to 35% too narrow, by our tests."], "values": {"r²SCAN_gap_without_the_coupling_eV": 5.5, "r²SCAN_gap_with_the_coupling_eV": 5.49, "valence_top_at": "Γ", "conduction_bottom_at": "Γ", "valence_spin_splitting_meV": 0, "valence_spin_splitting_coefficient_α_eV_Å": 0, "conduction_spin_splitting_meV": 0, "conduction_spin_splitting_coefficient_α_eV_Å": 0}, "structure": {"cell": {"a": 4.305, "b": 19.588, "c": 11.991}, "sites": [["Rb", "8f", 0, 0.3808, 0.0326], ["Na", "4c", 0, 0.0091, 0.25], ["Ca", "4c", 0, 0.7257, 0.25], ["Cl", "4a", 0, 0, 0], ["Cl", "4c", 0, 0.5867, 0.25], ["Cl", "4c", 0, 0.8663, 0.25], ["Cl", "8f", 0, 0.2184, 0.106]], "relaxed_in": "r²SCAN+rVV10", "starting_structure": "a calculated one from the Alexandria database"}, "ground_state": {"method": "r²SCAN+rVV10", "program": "dft", "energy_above_hull_meV_per_atom": 33, "magnetic_order": "none"}, "notes_on_the_results": {"notes": ["Without the coupling, neither edge is a threefold level that lies clear of the other bands, so no split-off energy is given.", "The remaining notes are on the crystal's structure and ground state.", "The crystal's relaxation began in space group Cmc2_1 with 18 atoms in the primitive cell, and ended within 0.03 Å of the higher symmetry of space group Cmcm."]}, "run_times": {"this_property": ["r²SCAN single point, 2 runs (18 atoms): 18 s (20 k-points) and 53 s (80 k-points) on 4 vCPUs (Intel Xeon).", "r²SCAN single point with band energies (18 atoms, 20 k-points, bands at 48 k-points): 16 s on 16 vCPUs (Intel Xeon).", "r²SCAN single point with band energies (18 atoms, 20 k-points, bands at 4 k-points): 11 s on 4 vCPUs (AMD EPYC).", "r²SCAN+SOC single point with band energies (18 atoms, 20 k-points, with a search for the band edges over many further k-points): 68 s on 16 vCPUs (Intel Xeon).", "Together these used 28 vCPU-minutes."]}}